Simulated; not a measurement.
{"material": "amorphous As₄₈Ga₁₇Se₃₅", "nominal_atomic_percent": {"As": 48.0, "Ga": 17.0, "Se": 35.0}, "how_its_cells_were_made": "A learned potential (a NEP) cooled 6 melts of about 100 atoms (starting temperature 1200 K) at 0.7 K/ps, under 0.3 GPa, and another, PET-MAD, annealed them. VASP, in r²SCAN+rVV10 without spin, then relaxed each glass's atoms and volume at 0 K. The melts were cooled under a load, which was chosen to bring six trial glasses near their measured densities. So fast a quench leaves more disorder than a real glass has, and the composition may really crystallise or unmix.", "caution": "Some of these results are doubtful; see the notes after them.", "cells": 6, "density": {"method": "The volume that VASP's r²SCAN+rVV10 gave after the learned potential's quench.", "known_error": "It was about 4% under the measured density in 32 chalcogenide glasses and films.", "g_per_cm3": 4.71}, "thermal_conductivity": {"method": "Calculated by the harmonic theory of Allen and Feldman, in r²SCAN+rVV10 without spin, by our plane-wave PAW DFT code. That relaxed each cell's atoms again at its volume, to 0.003 eV/Å, and found its force constants by perturbation theory, at 420 eV and Γ. They were interpolated to 4×4×4 wavevectors, with the long-ranged forces of the Born charges. Those forces are left out in cells 3 and 5, where the filled and empty levels at that k-point, which may be a defect's, lie within 0.5 eV, and the levels there are smeared by 0.05 eV. A mode's diffusivity sums its couplings to the others by the heat flux, and we gave that sum's delta function a Gaussian's standard deviation of 0.47 to 0.49 meV, which is four spacings of the lower half of the modes. The modes have Bose–Einstein statistics, and the structure is frozen at every temperature. Anharmonicity, the long free paths of sound waves, any electrons' heat and a film's interfaces are left out.", "known_error": "It usually reads low, and it failed its check on changes. For about 35 chalcogenide glasses and films at room temperature, it gave a median of about 0.75 of the measured value, and 0.6 to 1.15 for eight in ten. Most bulk selenides read about 0.7, as did Ge₂Sb₂Te₅, the best-measured film, while one laboratory's films and two Te-rich glasses mostly read high. It followed the changes among bulk Ge–Ga–Se glasses, but among like tellurides it did worse than assuming none. Other temperatures are unchecked, and many such glasses soften or crystallise below 600 K.", "numerical_tests": "In tests on about ten chalcogenide cells, another k-point moved the value at 300 K by up to 4%, and the recommended 500 eV by about 1% at most. Leaving out the Born charges' forces lowered it by 2 to 6%. VASP's force constants, with our own sum, gave 7% more in one cell. Twice the atoms moved GeSe₂'s by −1 ± 3%.", "at_300_k_w_per_m_k": 0.177, "its_standard_error_over_the_cells": 0.005, "by_cell_at_300_k_w_per_m_k": {"1": 0.184, "2": 0.181, "3": 0.179, "4": 0.156, "5": 0.195, "6": 0.169}, "thermal_diffusivity_at_300_k_mm2_per_s": 0.12, "by_temperature_w_per_m_k": {"100 K": 0.155, "150 K": 0.167, "200 K": 0.173, "250 K": 0.176, "300 K": 0.177, "400 K": 0.179, "500 K": 0.18, "600 K": 0.18}}, "minimum_thermal_conductivity": {"method": "Cahill and Pohl's formula, for comparison, with the speeds of sound from Voigt's averages of VASP's r²SCAN+rVV10 elastic constants. For those a learned potential proposed how the ions follow a strain.", "known_error": "It reads high. For about 35 chalcogenides, the value at 300 K was a median 1.3 times the measured one, and 1.1 to 2.1 for eight in ten. Such cells' Young's moduli average about 14% under the measured ones, so the speeds are probably a little low.", "longitudinal_and_transverse_speeds_km_per_s": [2.73, 1.51], "at_300_k_w_per_m_k": 0.35, "at_high_temperature_w_per_m_k": 0.36}, "thermodynamics": {"method": "Our harmonic sums over the same r²SCAN+rVV10 modes of our DFT code, at constant volume.", "known_error": "They weren't checked against measurements. They leave out anharmonicity, expansion, the glass transition and the configurational entropy.", "heat_capacity_j_per_g_k": {"100 K": 0.222, "150 K": 0.27, "200 K": 0.293, "250 K": 0.306, "300 K": 0.313, "400 K": 0.32, "500 K": 0.324, "600 K": 0.326}, "vibrational_entropy_at_300_k_j_per_k_and_mole_of_atoms": 38.5, "zero_point_energy_mev_per_atom": 28.2}, "vibrations": {"method": "Our sums over the same harmonic r²SCAN+rVV10 modes and Allen–Feldman diffusivities of our DFT code, with the cells pooled. A participation ratio is 1 where all atoms share a mode's energy equally.", "known_error": "They weren't checked against measurements. In four cells of various glasses, VASP's wavenumbers agreed within about 5 cm⁻¹ (root mean square). So small a cell describes the lowest band poorly, and overstates a localised mode's participation ratio.", "columns": ["per cent of the modes", "their mean diffusivity in mm²/s", "per cent of the conductivity at 300 K", "their mean participation ratio at Γ", "per cent of the infrared intensity at Γ, by the Born charges of cells 1, 2, 4 and 6"], "by_wavenumber_per_cm": {"0 to 20": [1.2, 0.705, 7.1, 0.39, 0.2], "20 to 40": [6.2, 0.348, 18.8, 0.47, 1.2], "40 to 60": [8.8, 0.257, 19.9, 0.47, 2.0], "60 to 80": [10.1, 0.184, 16.3, 0.48, 3.2], "80 to 100": [9.6, 0.146, 12.1, 0.46, 4.3], "100 to 120": [8.1, 0.119, 8.3, 0.45, 3.6], "120 to 140": [5.3, 0.084, 3.8, 0.34, 2.1], "140 to 160": [3.5, 0.031, 0.9, 0.16, 3.4], "160 to 180": [4.0, 0.037, 1.2, 0.14, 6.4], "180 to 200": [5.3, 0.035, 1.5, 0.18, 7.6], "200 to 220": [8.8, 0.036, 2.6, 0.22, 17.8], "220 to 240": [10.7, 0.036, 3.0, 0.24, 14.5], "240 to 260": [10.1, 0.039, 3.1, 0.25, 15.1], "260 to 280": [5.4, 0.029, 1.2, 0.15, 10.2], "280 to 300": [2.5, 0.014, 0.3, 0.07, 7.6], "300 to 320": [0.3, 0.003, 0.0, 0.04, 0.8]}}, "dielectric_response": {"method": "Perturbation theory in r²SCAN+rVV10 by our DFT code, on one shifted k-point, with the ions' part from the harmonic modes at Γ. One soft mode can dominate that part in a cell, so these are medians over cells 1, 2, 4 and 6.", "known_error": "These weren't checked against measurements, and defect levels in a quenched cell's gap can inflate them. In 99 chalcogenide cells the electronic constant was a median 6% above that of a method in VASP, and the static one 9%. In cells 2, 4 and 6, the program warned that the k-points may be too few for this response.", "electronic_dielectric_constant": 9.8, "static_dielectric_constant": 15.3, "mean_born_charges_e": {"As": 0.37, "Ga": 2.57, "Se": -1.74}}, "notes_on_the_results": {"caution": ["Some or all of this glass's cells have partly unmixed, into domains about as wide as a cell. So the values can depend on the cell's size, and needn't be a uniform glass's."]}, "run_times": ["r²SCAN+rVV10 relaxation, perturbation theory with a field and Allen–Feldman sums in our DFT code, 4 runs (98 to 102 atoms): 3,454 to 4,125 s each on 16 vCPUs (AMD EPYC).", "r²SCAN+rVV10 relaxation, perturbation theory and Allen–Feldman sums in our DFT code, 2 runs (98 atoms): 2,923 to 2,936 s each on 16 vCPUs (AMD EPYC)."]}